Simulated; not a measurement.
{"formula": "Ca2SnBiN", "space_group": "P4/mmm", "property": "orbital make-up of the electronic states", "method": {"name": "r²SCAN, with Löwdin's projections of the states", "program": "our DFT code", "known_error": "In our tests on 61 crystals, our DFT code and VASP agreed within 0.05 eV on a centre and 1 point on a share nine times in ten, but another choice of orbitals often changes a share by 10 to 60% of itself, and typically moves a centre by 0.1 eV, or by 0.3 for an early metal's d and 0.7 for a metal's p."}, "notes": ["Our DFT code projects the states on free atoms' orbitals, made orthogonal by Löwdin's method, and our own script averages over energy, so counts and shares are approximate.", "A shell's centre is the mean energy of the middle 80% of its filled states, over all its element's atoms, and its marks are the means around their 10% and 90% points. Its count includes its share of the bonds, so a formally empty shell has one too.", "What a shell has below the lowest energy that is counted, as in the 2s bands of N, O and F, is left out, so its count can be short.", "Energies are from the Fermi level, and states are counted down to −12 eV, or −17 for Sn 5s and Bi 6s. A shell may have gaps between its marks, so its centre is a mean and needn't be a level. Weight in a distant band can pull a mark far out, and the centre too.", "Densities of states are of both spins, and are converged to about 5%, except beside narrow peaks and in dips. Those at the Fermi level are averaged over about 0.1 eV, so beside a steep edge they take in its tail.", "The rest of the states lies in shells that aren't named, such as most elements' outer s, or in no orbital, as between the atoms. Most metals' empty p shells aren't projected on, so their neighbours' counts and shares take in part of that weight.", "The empty d shell of Ca is projected on for the shares, and not for the counts.", "The d shell of Ca is wide enough to take in part of the neighbours' states, so its weight at the Fermi level can be too high.", "These states are calculated without spin–orbit coupling, which would split Bi 6p and Sn 5p."], "values": {"filled_shells": {"Sn 5s": {"electrons_per_atom": 1.7, "centre_eV": -6.77, "lower_mark_eV": -10.4, "upper_mark_eV": -1.3}, "Sn 5p": {"electrons_per_atom": 2.2, "centre_eV": -3.08, "lower_mark_eV": -6.5, "upper_mark_eV": -0.5}, "Bi 6s": {"electrons_per_atom": 1.8, "centre_eV": -11.27, "lower_mark_eV": -11.5, "upper_mark_eV": -8.4}, "Bi 6p": {"electrons_per_atom": 4.2, "centre_eV": -2.61, "lower_mark_eV": -4.6, "upper_mark_eV": -1.3}, "N 2p": {"electrons_per_atom": 4.5, "centre_eV": -2.97, "lower_mark_eV": -5.6, "upper_mark_eV": -1.4}}, "states_at_the_fermi_level_per_eV_per_atom": 0.2, "mean_states_per_eV_per_atom_in_ranges_from_the_fermi_level": {"−1.5 to 0 eV": 0.26, "−0.3 to 0 eV": 0.16, "0 to 0.3 eV": 0.23, "0 to 1.5 eV": 0.28}, "shares_at_the_fermi_level_percent": {"Sn 5p": 37, "N 2p": 21, "Ca 3d": 17, "Bi 6p": 9, "Sn 5s": 7, "Bi 6s": 4, "the rest": 5}, "states_at_the_fermi_level_per_eV_per_atom_of_its_element": {"Ca 3d": 0.086, "Sn 5s": 0.066, "Sn 5p": 0.36, "Bi 6s": 0.035, "Bi 6p": 0.088, "N 2p": 0.21}}, "structure": {"cell": {"a": 4.953, "c": 4.694}, "sites": [["Ca", "2e", 0, 0.5, 0.5], ["Sn", "1a", 0, 0, 0], ["Bi", "1c", 0.5, 0.5, 0], ["N", "1b", 0, 0, 0.5]], "relaxed_in": "r²SCAN", "starting_structure": "a calculated one from the Alexandria database"}, "ground_state": {"method": "r²SCAN", "program": "our DFT code", "energy_above_hull_meV_per_atom": 118, "magnetic_order": "none"}, "notes_on_the_results": {"notes": ["Within 1.5 eV of the Fermi level the density of states, per eV and atom and averaged over about 0.1 eV, is highest (0.43) at the upper end of that range. Within 1.5 eV of the Fermi level it is lowest (0.15) at −0.20 eV."]}, "run_times": {"this_property": ["Our DFT code, r²SCAN single point with density of states, 2 runs (5 atoms, 392 k-points, 2,366-point k-mesh for the density of states): 21 to 28 s each on 4 vCPUs (Intel Xeon).", "Of these, the runs added for the analysis of the shells (methods run: r²SCAN) used 1.9 vCPU-minutes.", "Of these, the runs added for the analysis of the Fermi level (methods run: r²SCAN) used 84 vCPU-seconds.", "A calculation may also rest on runs that weren't added for it."]}}